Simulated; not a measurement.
{"formula": "Fe2CuGe2", "space_group": "Pmma", "property": "surface energy and work function", "of": {"face": "(1 0 0)", "termination": "half a plane of FeCu, with FeGe2 at 1.23 Å beneath it as cut"}, "method": {"name": "r²SCAN on a slab", "program": "dft", "known_error": "In our r²SCAN tests on four faces of Fe and Ni, work functions were 0.25 to 1.0 eV too low, and Fe's mean surface energy matched measurement; other magnets' are untested."}, "notes": ["The slab was started in the crystal's magnetic order, and no other was tried at the face.", "The surface stress is rough: in our test on one face of a metal, it went from 0.8 to 1.9 N/m with the mesh and the thickness.", "The moments are sizes, for each element's outermost atoms, however deep those lie. Each is within a sphere whose radius is about 0.4 of its atom's shortest bond, so a change in that bond at the face changes the value by that alone.", "The cut leaves half of one plane on each side, and a face that ends in a whole plane can have very different values.", "The cut breaks 18.2 Fe–Ge (2.46 to 2.52 Å), 10.9 Cu–Ge (2.68 to 2.81 Å), 7.3 Fe–Cu (2.57 Å), 7.3 Fe–Fe (2.46 to 2.68 Å) and 3.6 Cu–Cu (2.46 Å) bonds per nm², for the two new faces together.", "The slab is bare and stoichiometric. A learned potential (PET-OMat) chose its cut and starting positions, from which r²SCAN relaxed it. A reconstruction may have been missed, and no other thickness was tried.", "The remaining notes are on the crystal's structure and ground state.", "r²SCAN puts the magnetic metals Cr, Fe and Co too low in energy beside many of their compounds, so one that has been made can seem unstable, most of all where that element is among its competing phases.", "r²SCAN can give a metal moments that are too large, or that the real one lacks, and can choose the wrong order."], "caution": "The crystal's structure or ground state is in some doubt; see the notes after the results.", "structure": {"cell": {"a": 4.918, "b": 3.97, "c": 6.92}, "sites": [["Fe", "2a", 0, 0, 0], ["Fe", "2e", 0.25, 0, 0.3447], ["Cu", "2d", 0, 0.5, 0.5], ["Ge", "2e", 0.25, 0, 0.6913], ["Ge", "2f", 0.25, 0.5, 0.1356]], "relaxed_in": "r²SCAN", "starting_structure": "a measured one from the Crystallography Open Database", "slab": {"atoms": 60, "thickness_A": 14.8, "surface_cell": {"a": 7.98, "b": 7.98, "gamma": 59.7}}}, "values": {"surface_energy_J_per_m2": 1.59, "work_function_eV": 4.14, "tensile_surface_stress_averaged_over_directions_N_per_m": 0.4, "outer_atoms_move_out_from_slab_middle_A": {"Fe": -0.13, "Cu": -0.2}, "moment_within_spheres_of_topmost_atoms_μB": {"Fe": 2.91}, "their_moment_within_spheres_in_the_crystal_μB": {"Fe": 2.22}}, "ground_state": {"method": "r²SCAN", "program": "dft", "energy_above_hull_meV_per_atom": 52, "magnetic_order": "antiferromagnetic"}, "notes_on_the_results": {"notes": ["Another cut of this face gives 1.57 J/m², as the mean of its two sides.", "The remaining notes are on the crystal's structure and ground state.", "Against the structure on which the magnetic orders were first compared, the lowest one's relaxation strains the crystal by up to 2.6% and shifts atoms by up to 0.12 Å."]}, "run_times": {"this_property": ["The learned potential PET-OMat, first guess at the structure, which DFT may not use (20 atoms): 8 s on 4 vCPUs (AMD EPYC).", "The learned potential PET-OMat, screening and relaxations of candidate slabs, 3 runs (at most 96 atoms): from 59 s (1 face) to 4.1 min (11 faces) on 16 vCPUs (AMD EPYC), summing to 6.3 min.", "r²SCAN relaxation in a fixed cell, 6 runs (spin-polarised, cell with vacuum): from 2.1 min (40 atoms, 40 k-points, 5 steps) to 7.3 min (60 atoms, 25 k-points, 5 steps) on 16 vCPUs (AMD EPYC), summing to 27 min.", "r²SCAN single point, 9 runs (spin-polarised): from 76 s (20 atoms, 686 k-points) to 6.1 min (60 atoms, 49 k-points, cell with vacuum) on 16 vCPUs (AMD EPYC), summing to 27 min.", "Together these used 16 vCPU-hours.", "These runs were for 6 cuts of its faces together."]}}